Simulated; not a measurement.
{"material": "amorphous Hf₄₉Sc₃₅La₁₆ oxide", "nominal_atomic_percent": {"Hf": 17.85, "La": 5.83, "O": 63.57, "Sc": 12.75}, "how_its_cells_were_made": "The learned potential PET-MAD-S 1.6 cooled 6 melts of about 100 atoms (starting temperature 4200 to 4500 K) at 92 to 98 K/ps, with its pressure corrected to DFT's, to 45% of their starting temperature, and then to 300 K in a few ps. VASP, in r²SCAN+rVV10 without spin, then relaxed each glass's atoms and volume at 0 K. Springs kept the hot anions from pairing. So fast a quench leaves more disorder than a real glass has, and the composition may really crystallise or unmix.", "cell": "Number 3 of 6. One cell's values scatter about the glass's.", "atoms_in_the_cell": {"Hf": 18, "La": 6, "O": 63, "Sc": 12}, "structure": {"method": "A learned potential's quench, last relaxed in r²SCAN+rVV10 by our DFT code.", "cubic_cell_side_angstrom": 10.831, "positions_angstrom": {"Hf": [[7.66, 4.57, 3.31], [6.43, 2.66, 0.18], [6.29, 0.99, 5.13], [6.58, 7.77, 8.05], [2.2, 10.11, 10.13], [1.37, 4.05, 2.54], [0.39, 0.75, 1.24], [8.61, 10.35, 10.16], [8.8, 9.9, 2.67], [2.44, 8.78, 2.8], [10.26, 6.7, 2.73], [0.87, 4.1, 7.9], [8.52, 10.17, 6.92], [0.54, 9.42, 5.4], [3.38, 2.75, 10.69], [4.64, 7.83, 0.28], [3.91, 2.25, 7.43], [0.42, 0.88, 8.06]], "La": [[4.45, 9.14, 5.62], [5.65, 10.75, 1.91], [8.17, 3.28, 7.6], [10.38, 7.36, 8.45], [9.68, 1.75, 4.4], [9.57, 4.09, 0.13]], "O": [[2.24, 1.2, 0.29], [10.52, 9.57, 7.32], [9.25, 0.47, 1.02], [0.18, 10.74, 10.04], [1.64, 9.82, 1.34], [4.25, 9.79, 10.46], [3.57, 5.89, 6.82], [2.4, 4.24, 0.72], [0.13, 2.73, 1.44], [6.74, 0.73, 10.42], [4.35, 8.94, 2.14], [7.49, 9.59, 0.98], [7.78, 4.69, 5.66], [9.74, 8.3, 1.78], [4.72, 2.24, 1.55], [9.34, 9.45, 4.92], [10.24, 3.29, 6.42], [10.65, 0.03, 3.09], [4.67, 8.6, 7.96], [1.44, 2.38, 3.64], [8.97, 6.46, 4.27], [5.08, 0.58, 6.98], [4.89, 0.09, 4.06], [6.36, 7.74, 10.09], [9.15, 0.67, 8.41], [9.02, 8.38, 9.99], [5.75, 6.72, 1.51], [3.46, 7.42, 4.21], [8.39, 7.95, 7.08], [7.6, 0.46, 3.49], [2.32, 10.1, 4.46], [6.4, 5.78, 8.06], [0.53, 5.74, 6.53], [6.58, 2.76, 4.15], [3.0, 3.63, 8.81], [8.53, 5.82, 1.77], [1.87, 8.14, 6.47], [4.56, 1.65, 9.35], [6.04, 7.29, 5.91], [3.84, 6.49, 9.81], [5.39, 3.59, 7.26], [2.31, 0.16, 8.32], [1.93, 2.43, 6.84], [1.78, 8.22, 9.66], [8.09, 1.24, 6.14], [7.39, 8.41, 3.11], [7.8, 3.29, 9.8], [3.25, 4.56, 3.2], [2.89, 7.08, 1.5], [7.2, 9.82, 8.49], [9.8, 4.92, 8.68], [0.36, 5.63, 1.27], [0.25, 2.6, 9.09], [4.05, 2.31, 5.23], [0.79, 7.98, 3.85], [7.49, 3.38, 1.67], [1.42, 5.8, 8.94], [6.81, 9.8, 5.74], [5.11, 4.03, 10.47], [5.7, 5.12, 3.91], [0.45, 0.61, 5.88], [0.76, 5.4, 3.95], [9.51, 3.89, 3.62]], "Sc": [[2.22, 1.35, 5.02], [4.69, 3.16, 3.52], [4.37, 6.26, 2.87], [7.74, 7.97, 4.98], [7.68, 7.58, 0.99], [9.93, 4.98, 5.35], [5.39, 10.69, 8.96], [2.91, 7.36, 8.12], [2.07, 6.38, 5.34], [5.86, 5.28, 6.04], [4.71, 4.93, 8.78], [1.97, 6.09, 10.83]]}}, "density": {"method": "The volume that VASP's r²SCAN+rVV10 gave after the learned potential's quench.", "known_error": "It was 4% from the measured density (root mean square) in 45 oxide glasses and dense films.", "g_per_cm3": 7.31}, "thermal_conductivity": {"method": "Calculated by the harmonic theory of Allen and Feldman, in r²SCAN+rVV10 without spin, by our plane-wave PAW DFT code. That relaxed the cell's atoms again at its volume, to 0.003 eV/Å, and found its force constants by perturbation theory, at 500 eV and Γ. They were interpolated to 4×4×4 wavevectors, with the long-ranged forces of the Born charges. A mode's diffusivity sums its couplings to the others by the heat flux, and we gave that sum's delta function a Gaussian's standard deviation of 1.1 meV, which is four spacings of the lower half of the modes. The modes have Bose–Einstein statistics, and the structure is frozen at every temperature. Anharmonicity, the long free paths of sound waves, any electrons' heat and a film's interfaces are left out.", "known_error": "It usually reads low, and it failed its check on films. For about 55 bulk oxide glasses at room temperature, it gave a median 0.8 of the measured value, and 0.65 to 1.1 for eight in ten. About a quarter of those were measured as diffusivities, which we multiplied by our own heat capacities. For 19 oxide and nitride films the median was 0.8 too, but that range was 0.5 to 1.6, and it predicted the changes between one laboratory's films no better than assuming none. In–Zn and In–Ga–Zn oxides read 0.45 to 0.75, and no oxide of Hf or Zr could be checked. Other temperatures are nearly unchecked, and the cold values can be much lower still, as Si₃N₄'s was at 100 K.", "at_300_k_w_per_m_k": 0.837, "along_x_y_and_z_at_300_k_w_per_m_k": [0.839, 0.821, 0.852], "by_temperature_w_per_m_k": {"100 K": 0.402, "150 K": 0.566, "200 K": 0.689, "250 K": 0.776, "300 K": 0.837, "400 K": 0.912, "500 K": 0.953, "600 K": 0.977}}, "dielectric_response": {"method": "Perturbation theory in r²SCAN+rVV10 by our DFT code, on a shifted 2×2×2 mesh, with the ions' part from the harmonic modes at Γ. One soft mode can dominate that part in a cell.", "known_error": "These weren't themselves checked against measurements. In 356 oxide cells both constants were a median 2% above those of a method in VASP, whose static constant erred by about 25% against measured oxides. That one was 1.6 to 1.8 times too high for five of nine films with much La or Zr, and only 0.4 to 0.6 of the four highest measured constants, those of Nb₂O₅, SrTa₂O₆, LaLuO₃ and a bismuth borate.", "electronic_dielectric_constant": 4.37, "static_dielectric_constant": 22.2, "mean_born_charges_e": {"Hf": 4.92, "La": 4.23, "O": -2.53, "Sc": 3.78}}, "run_times": ["r²SCAN+rVV10 relaxation, perturbation theory with a field and Allen–Feldman sums in our DFT code (99 atoms): 694 s on 16 vCPUs (AMD EPYC)."]}